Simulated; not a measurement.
{"material": "amorphous Ti₃₈Si₃₄Ge₂₈ oxide", "family": "optical oxide films and glasses", "design": {"base": "Si", "second": "Ge", "second_percent": 28, "third": "Ti", "third_percent": 38, "fourth": null, "fourth_percent": 0}, "nominal_atomic_percent": {"Ge": 9.33, "O": 66.67, "Si": 11.33, "Ti": 12.67}, "method": "One cell of this glass, which learned potentials quenched from the melt and DFT then relaxed. One cell's values scatter about the glass's. Springs kept the hot anions from pairing. So fast a quench leaves more disorder than a real glass has, and the composition may really crystallise or unmix. VASP then calculated the cells in r²SCAN+rVV10 at one k-point, without spin. A cell counts as relaxed if no force is over 0.15 eV/Å. A learned potential proposes how the ions follow a strain or a field, and directions in which it slides are pinned. That can leave one cell's modulus a fifth too high. The moduli are Voigt's averages, an upper bound. Neighbours are counted within 1.32 times the cation's usual distance to its three nearest anions, and their means are over the cations. The mean bond length averages each kind of bond's median. The formation energy is from the elements' crystals and molecules, whose runs had their own cutoff and k-meshes, with no correction. The electrons' responses are plain r²SCAN's. The spectrum is of independent electrons on a finer mesh, with the empty bands raised by HSE06's shift. Tauc's line is fitted where α is 30,000 to 200,000 per cm, and no gap is given where it ends well below the cells' lowest transitions. The index is at 633 nm, from ε∞ in a finite field, with that spectrum's dispersion.", "check_against_measurements": {"summary": "Against measurements on dense films and bulk glasses of oxides and oxynitrides, this method's mean error, and its root-mean-square error in a change, were: density 1% low and 5% (45 cases); Young's modulus 18% low and 21% (29 cases); index 1% high and 3% (34 cases); dielectric constant κ 3% low and 37% (76 cases); Tauc gap 13% low and 23% (31 cases, and 1 with no value). Over amorphous materials of all sorts, they were 1% high and 2% for 50 bond lengths, and 1% high and 13% for 53 coordination numbers. No formation energy or thermal conductivity was compared.", "properties": {"density": {"bar": "met", "least_change_taken_as_resolved": "12%"}, "Young's modulus": {"bar": "missed, with an error in a change of 21% (23% among films), against a bar of 11% and 64% for predicting no change", "least_change_taken_as_resolved": "26%"}, "refractive index": {"bar": "missed, with an error in a change of 4.1% among films, against a bar of 3.5% and 19% for predicting no change", "least_change_taken_as_resolved": "7%"}, "dielectric constant κ": {"bar": "missed, with an error in a change of 37% (45% among films), against a bar of 15% and 90% for predicting no change", "least_change_taken_as_resolved": "57%"}, "Tauc gap": {"bar": "missed, with an error in a change of 23%, against a bar of 9% and 39% for predicting no change", "least_change_taken_as_resolved": "26%"}, "mean bond length": {"bar": "missed, with an error in a change of 2.7% among films, against a bar of 2% and 22% for predicting no change", "least_change_taken_as_resolved": "4%"}, "mean coordination number": {"bar": "missed, with an error in a change of 13% (15% among films), against a bar of 10% and 69% for predicting no change", "least_change_taken_as_resolved": "17%"}}}, "atoms_in_the_cell": {"Ge": 10, "O": 66, "Si": 11, "Ti": 12}, "density_g_per_cm3": 3.256, "youngs_modulus_gpa": 63.064, "mean_coordination": 4.333, "mean_bond_length_angstrom": 1.748, "formation_energy_ev_per_atom": -2.676, "bulk_modulus_gpa": 44.936, "shear_modulus_gpa": 24.905, "failures": [], "structure_from_the_learned_potential": {"cubic_cell_side_angstrom": 11.053, "positions_angstrom": {"Ge": [[10.713, 9.397, 6.039], [9.918, 10.024, 9.117], [2.878, 10.576, 9.232], [7.507, 4.545, 1.977], [1.313, 3.925, 8.054], [5.351, 6.464, 2.886], [3.156, 1.594, 4.03], [9.271, 6.638, 6.658], [10.174, 4.05, 0.636], [9.261, 1.12, 5.474]], "O": [[3.687, 6.336, 10.94], [7.117, 2.546, 7.22], [4.912, 1.709, 3.844], [5.977, 10.525, 2.175], [10.861, 3.067, 7.813], [6.527, 0.036, 9.958], [3.285, 4.577, 5.048], [10.253, 6.646, 8.097], [3.864, 8.808, 5.775], [1.287, 9.284, 5.489], [5.212, 5.63, 7.211], [2.062, 7.697, 7.52], [6.122, 3.503, 2.028], [6.008, 7.229, 9.126], [9.413, 5.13, 5.822], [10.009, 10.649, 5.043], [7.552, 1.276, 2.514], [1.697, 1.614, 1.174], [1.392, 5.153, 9.284], [10.355, 7.999, 1.508], [4.161, 0.793, 9.218], [1.34, 5.086, 6.732], [8.879, 9.846, 2.397], [3.634, 9.64, 1.062], [4.95, 0.47, 6.2], [7.609, 6.868, 7.124], [10.463, 5.702, 0.279], [8.442, 3.911, 0.626], [10.049, 2.49, 4.792], [10.937, 9.502, 7.815], [5.901, 9.496, 7.693], [6.73, 6.111, 1.844], [8.351, 9.525, 8.585], [3.891, 5.641, 2.395], [5.547, 6.18, 4.56], [0.791, 7.643, 10.263], [2.43, 10.952, 7.628], [8.758, 4.683, 3.178], [9.756, 7.982, 5.655], [7.599, 0.909, 4.984], [2.806, 0.122, 3.181], [10.931, 2.914, 10.586], [5.794, 8.729, 0.107], [10.425, 0.716, 9.288], [6.013, 2.632, 9.633], [7.173, 4.807, 8.748], [0.707, 9.935, 1.856], [8.64, 2.67, 9.219], [0.036, 3.52, 2.082], [9.314, 1.043, 7.197], [2.393, 2.94, 3.241], [9.884, 9.471, 10.735], [2.427, 1.591, 5.591], [4.941, 1.381, 0.622], [10.164, 0.463, 0.976], [0.677, 4.949, 4.227], [3.623, 8.991, 9.424], [2.34, 4.188, 0.905], [6.349, 3.69, 4.918], [6.618, 9.615, 4.636], [4.623, 2.903, 6.57], [5.076, 8.149, 2.627], [1.598, 6.645, 1.479], [1.718, 10.876, 10.518], [2.202, 6.918, 5.029], [2.495, 2.701, 8.226]], "Si": [[1.889, 5.351, 5.212], [10.166, 9.672, 1.342], [6.512, 6.094, 8.02], [0.25, 7.039, 0.65], [2.867, 5.704, 1.167], [2.387, 8.198, 5.995], [5.425, 1.226, 10.155], [5.143, 9.309, 1.541], [9.83, 1.997, 8.382], [1.62, 3.103, 1.863], [7.198, 3.189, 8.689]], "Ti": [[6.701, 9.439, 9.228], [5.87, 1.731, 2.197], [10.044, 4.26, 4.366], [5.38, 9.778, 5.944], [0.912, 6.812, 8.65], [6.112, 2.122, 5.755], [0.264, 1.165, 10.992], [4.997, 4.75, 5.608], [4.56, 7.692, 10.187], [2.233, 10.738, 1.543], [7.534, 10.625, 3.318], [3.378, 1.515, 7.118]]}}, "structure_relaxed_by_dft": {"cubic_cell_side_angstrom": 11.078, "positions_angstrom": {"Ge": [[10.738, 9.421, 6.061], [9.931, 10.044, 9.138], [2.88, 10.602, 9.255], [7.536, 4.56, 1.99], [1.315, 3.934, 8.07], [5.353, 6.482, 2.893], [3.169, 1.601, 4.03], [9.293, 6.654, 6.688], [10.203, 4.068, 0.637], [9.28, 1.13, 5.493]], "O": [[3.697, 6.347, 10.966], [7.141, 2.586, 7.227], [4.93, 1.71, 3.86], [5.998, 10.542, 2.173], [10.888, 3.067, 7.843], [6.539, 0.027, 9.99], [3.29, 4.561, 5.053], [10.283, 6.652, 8.124], [3.872, 8.831, 5.822], [1.29, 9.294, 5.506], [5.231, 5.634, 7.225], [2.056, 7.708, 7.542], [6.153, 3.509, 2.047], [6.015, 7.253, 9.146], [9.447, 5.141, 5.847], [10.035, 10.68, 5.062], [7.575, 1.274, 2.535], [1.695, 1.607, 1.178], [1.408, 5.172, 9.296], [10.393, 8.027, 1.512], [4.165, 0.791, 9.256], [1.337, 5.071, 6.731], [8.899, 9.869, 2.405], [3.66, 9.695, 1.025], [4.96, 0.473, 6.217], [7.622, 6.875, 7.145], [10.499, 5.721, 0.277], [8.465, 3.932, 0.628], [10.078, 2.501, 4.81], [10.965, 9.528, 7.841], [5.903, 9.53, 7.717], [6.753, 6.13, 1.87], [8.366, 9.529, 8.594], [3.906, 5.636, 2.397], [5.54, 6.21, 4.574], [0.804, 7.672, 10.299], [2.451, 10.975, 7.637], [8.799, 4.684, 3.183], [9.771, 8.005, 5.684], [7.615, 0.928, 5.003], [2.825, 0.124, 3.178], [10.955, 2.921, 10.606], [5.808, 8.741, 0.094], [10.435, 0.716, 9.315], [6.027, 2.625, 9.64], [7.182, 4.825, 8.789], [0.708, 9.977, 1.847], [8.657, 2.678, 9.244], [0.046, 3.525, 2.078], [9.33, 1.048, 7.218], [2.416, 2.945, 3.231], [9.887, 9.504, 10.763], [2.437, 1.596, 5.594], [4.969, 1.391, 0.631], [10.172, 0.473, 0.986], [0.69, 4.957, 4.219], [3.624, 9.009, 9.442], [2.352, 4.189, 0.898], [6.349, 3.704, 4.918], [6.624, 9.657, 4.649], [4.635, 2.901, 6.584], [5.057, 8.163, 2.604], [1.609, 6.65, 1.487], [1.702, 10.911, 10.527], [2.228, 6.921, 5.055], [2.499, 2.702, 8.235]], "Si": [[1.897, 5.352, 5.219], [10.186, 9.701, 1.344], [6.524, 6.109, 8.048], [0.263, 7.06, 0.659], [2.878, 5.705, 1.169], [2.391, 8.21, 6.017], [5.44, 1.225, 10.181], [5.158, 9.335, 1.527], [9.848, 2.0, 8.408], [1.628, 3.104, 1.858], [7.217, 3.204, 8.714]], "Ti": [[6.716, 9.46, 9.25], [5.89, 1.737, 2.213], [10.076, 4.275, 4.389], [5.387, 9.811, 5.963], [0.912, 6.836, 8.688], [6.131, 2.137, 5.774], [0.248, 1.169, 11.019], [5.005, 4.768, 5.611], [4.558, 7.705, 10.204], [2.243, 10.765, 1.541], [7.552, 10.647, 3.324], [3.382, 1.517, 7.125]]}}, "run_times": ["melt and quench on the learned potential PET-MAD-S 1.6 (with VASP's single points, to correct its pressure), 6 runs (96 to 99 atoms): 3,830 to 7,556 s each on 4 vCPUs (AMD EPYC, Intel Xeon).", "r²SCAN+rVV10 relaxation in VASP, 6 runs (96 to 99 atoms): 534 to 2,745 s each on 16 vCPUs (AMD EPYC, Intel Xeon).", "r²SCAN response to a field in VASP, 4 runs (96 to 99 atoms): 1,153 to 2,829 s each on 16 vCPUs (AMD EPYC, Intel Xeon).", "r²SCAN+rVV10 force constants in VASP, 4 runs (96 to 99 atoms): 999 to 1,407 s each on 16 vCPUs (AMD EPYC).", "r²SCAN+rVV10 elastic constants in VASP, 6 runs (96 to 99 atoms): 1,995 to 2,561 s each on 16 vCPUs (AMD EPYC, Intel Xeon).", "HSE06 levels in VASP, 4 runs (96 to 99 atoms): 240 to 453 s each on 16 vCPUs (AMD EPYC, Intel Xeon).", "r²SCAN optical spectrum in VASP, 4 runs (96 to 99 atoms): 808 to 1,225 s each on 16 vCPUs (AMD EPYC).", "r²SCAN response to a field in VASP (again, by damped steps, as the Born charges had missed their sum rule), 2 runs (96 atoms): 2,911 to 3,856 s each on 16 vCPUs (AMD EPYC, Intel Xeon)."]}